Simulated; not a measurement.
{"formula": "CrSnSbO6", "space_group": "P4_2nm", "property": "magnetic ground state among collinear orders", "method": {"name": "r²SCAN+U (U = 1 eV on Cr)", "program": "dft", "known_error": "On oxides and halides with a U in our tests, it told rightly whether a magnet has a net moment or is an antiferromagnet in 158 of 184, missed measured ordered moments by 0.3 μB on average, and gave an order to 10 of 11 that really have none. Its competing phases and elements may have used one too. Put on one zero, their energies agreed within 0.13 meV per atom in nine of ten, but about one magnetic run in fifty ended in another state."}, "notes": ["The moments are spins alone, and a site's is that within a sphere whose radius is about 0.4 of its atom's shortest bond.", "The values with spin–orbit coupling rest on a further run, with no atom moved and the spins started along c. All the others leave it out.", "In our tests on oxides, the gap in r²SCAN with a U missed measured ones by 0.5 eV on average, and was about as often too wide as too narrow."], "caution": "Some of these results are doubtful; see the notes after them.", "values": {"magnetic_order": "antiferromagnetic", "kind_of_order_is_decided_in_this_method": true, "net_moment_μB_per_formula_unit": 0.0, "site_moments_μB": {"Cr": [2.45, -2.45]}, "with_spin_orbit": {"sizes_of_spin_moments_μB": {"Cr": 2.45}}, "without_it_on_the_same_k_points": {"sizes_of_spin_moments_μB": {"Cr": 2.45}}, "list_of_orders": [{"order": "the ground state's order (spins opposed in half of the Cr–Cr pairs at 4.65 Å and half at 5.71 Å)", "energy_meV_per_magnetic_atom": -1.0}, {"order": "parallel spins", "energy_meV_per_magnetic_atom": 0}, {"order": "spins opposed in none of the Cr–Cr pairs at 4.65 Å and half at 5.71 Å", "energy_meV_per_magnetic_atom": 0.1}, {"order": "spins opposed in all of the Cr–Cr pairs at 4.65 Å and half at 5.71 Å", "energy_meV_per_magnetic_atom": 0.2}]}, "structure": {"cell": {"a": 4.654, "c": 9.33}, "sites": [["Cr", "2a", 0, 0, 0], ["Sn", "2a", 0, 0, 0.3325], ["Sb", "2a", 0, 0, 0.666], ["O", "4c", 0.1884, 0.1884, 0.8322], ["O", "4c", 0.197, 0.197, 0.5044], ["O", "4c", 0.1973, 0.1973, 0.1627]], "relaxed_in": "r²SCAN+U (U = 1 eV on Cr)", "starting_structure": "a calculated one from the Materials Project"}, "ground_state": {"method": "r²SCAN+U", "program": "dft", "energy_above_hull_meV_per_atom": 0}, "notes_on_the_results": {"notes": ["By their coarse meshes of k-points, the list's energies can be several meV off.", "Spins are opposed in half of the Cr–Cr pairs at 4.65 Å and in half at 5.71 Å. The spins form (100) layers 2.3 Å apart, two up and two down.", "This is the lowest state found from eight collinear starts. The list's distances and energies, per Cr, are from rougher runs with fewer k-points, on the structure relaxed from parallel spins. With the full k-points, and relaxed only where that promised a gain, this state lies 1.0 meV per Cr below parallel spins. Relaxing this order promised next to no gain, so its structure is the one to which the parallel start relaxed. The list leaves out further states, from +0.3 up."]}}